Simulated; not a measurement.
{"formula": "PuCuSbH", "space_group": "P3m1", "property": "band gap", "method": {"name": "HSE06, without phonons or spin–orbit coupling", "program": "dft", "known_error": "We have no test on such magnets, and in our tests on four magnetic dioxides of actinides HSE06 missed the measured gap by 0.3 eV on average."}, "notes": ["Whether the gap is direct is judged in the zone of the magnetic cell, which is 4 times as large as the crystal's primitive cell and folds its bands.", "Spin–orbit coupling, which is left out, splits the 5f bands of plutonium, and may change this gap markedly.", "HSE06 with spin–orbit coupling isn't set up here for magnets.", "The remaining notes are on the crystal's structure and ground state.", "A partly filled 5f shell has several states in r²SCAN, and a calculation can end in one that is up to 0.1 eV per atom above the lowest, with another gap and another ranking of the magnetic orders. In our tests, r²SCAN's volumes for metals with moments on plutonium ran from 6% too small to 10% too large.", "The ground state's moments on plutonium are the spins alone, without the orbital moments that spin–orbit coupling brings. The real moments on plutonium, and their order, may be quite different, and in many such metals they vanish.", "r²SCAN puts the filled 5f levels of plutonium too high and the empty ones too low, so the real gap may be much wider than r²SCAN's.", "r²SCAN can choose the wrong magnetic order, or give one to a crystal that really has none."], "caution": "The crystal's structure or ground state is in some doubt; see the notes after the results.", "structure": {"cell": {"a": 4.307, "c": 4.427}, "sites": [["Pu", "1a", 0, 0, 0], ["Cu", "1b", "1/3", "2/3", 0.4085], ["Sb", "1c", "2/3", "1/3", 0.537], ["H", "1b", "1/3", "2/3", 0.0411]], "relaxed_in": "r²SCAN", "starting_structure": "a calculated one from the Alexandria database"}, "values": {"band_gap_eV": 0.5, "gap_type": "indirect", "least_direct_gap_eV": 0.96, "band_gap_with_spin_orbit_eV": null}, "ground_state": {"method": "r²SCAN", "program": "dft", "energy_above_hull_meV_per_atom": 0, "band_gap_eV": 0.09, "band_gap_with_spin_orbit_eV": 0.0, "magnetic_order": "antiferromagnetic"}, "notes_on_the_results": {"notes": ["The remaining notes are on the crystal's structure and ground state.", "In its magnetic order, a distortion strains the crystal by up to 0.3% and shifts atoms by up to 0.01 Å, which is averaged out in the structure that is given."]}, "run_times": {"this_property": ["HSE06 single point with band energies, 3 runs (16 atoms, 45 k-points, spin-polarised): from 17 min (bands at 11 k-points) to 30 min (bands at 7 k-points) on 16 vCPUs, summing to 66 min.", "PBEsol+U single point, 2 runs (16 atoms, 8 k-points, spin-polarised): 11 s to 1.8 min each on 4 vCPUs (AMD EPYC).", "PBEsol+U search for the lowest filling of the orbitals (16 atoms, 8 k-points, spin-polarised, light settings): 2.1 min on 4 vCPUs (AMD EPYC).", "Together these used 18 vCPU-hours."]}}